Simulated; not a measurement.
{"formula": "TlGaSe2", "space_group": "C2/c", "property": "relaxed structure and ground state", "method": {"name": "vdW-DF2", "program": "VASP 6.6.1", "in_general": "The crystal is relaxed with density functional theory in VASP, a plane-wave PAW code, using vdW-DF2, a nonlocal van der Waals functional, with spin. DFT starts from a learned potential's guess (PET-MAD or PET-OMat) where that lies near the starting structure, and from the starting structure too where the guess goes far. A few collinear magnetic orders are tried wherever a moment survives, and the relaxation keeps the starting symmetry unless such an order lowers it. All this is at 0 K, for perfectly ordered crystals, without zero-point energy, spin–orbit coupling or a Hubbard U. VASP gives the energies, forces and stresses, and our own optimiser moves the atoms and the cell, with the stress corrected for the finite cutoff.", "caveats": ["Spin–orbit coupling, which is left out, may narrow this gap. In our tests on 202 insulators with thallium, pooled over methods from PBE and r²SCAN to hybrids and G₀W₀, it took 0.15 eV off the gap in the median, and up to 1.0."]}, "structure": {"cell": {"a": 11.318, "b": 11.287, "c": 16.355, "beta": 100.34}, "sites": [["Tl", "8f", 0.053, 0.2079, 0.3939], ["Tl", "8f", 0.2273, 0.431, 0.1163], ["Ga", "8f", 0.1002, 0.1855, 0.663], ["Ga", "8f", 0.1465, 0.4332, 0.8387], ["Se", "4e", 0, 0.4334, 0.25], ["Se", "4e", 0, 0.9533, 0.25], ["Se", "8f", 0.0534, 0.3027, 0.9338], ["Se", "8f", 0.21, 0.0678, 0.569], ["Se", "8f", 0.2411, 0.1906, 0.2486]], "relaxed_in": "vdW-DF2", "starting_structure": "a measured one from the Crystallography Open Database", "before_relaxation": {"space_group": "C2/c", "cell": {"a": 10.779, "b": 10.776, "c": 15.663, "beta": 99.99}, "sites": [["Tl", "8f", 0.0353, 0.1891, 0.386], ["Tl", "8f", 0.2156, 0.4377, 0.1136], ["Ga", "8f", 0.1, 0.191, 0.662], ["Ga", "8f", 0.145, 0.438, 0.839], ["Se", "4e", 0, 0.426, 0.25], ["Se", "4e", 0, 0.946, 0.25], ["Se", "8f", 0.048, 0.312, 0.938], ["Se", "8f", 0.207, 0.062, 0.571], ["Se", "8f", 0.238, 0.19, 0.248]]}}, "values": {"volume_Å3_per_atom": 32.12, "density_g_per_cm3": 5.58, "formation_energy_eV_per_atom": -0.6, "band_gap_eV": 1.07, "least_direct_gap_eV": 1.07, "magnetic_order": "none"}, "measured": ["Measured at an unlisted temperature: a = 10.779 Å, b = 10.776 Å, c = 15.663 Å and β = 99.99° (Johnsen et al., Chemistry of Materials, 2011; COD 4000782). The relaxed volume is 14.7% larger. In the measured cell, the relaxed fractional coordinates put every atom within 0.30 Å of its measured place. One Tl atom's nearest neighbours in the measured crystal include Se at 3.31 Å, and in the relaxed one those two lie 3.71 Å apart."], "notes_on_the_results": {"notes": ["Relaxed TlGaSe₂: space group C2/c, 32 atoms in the primitive cell, 32.12 Å³ per atom, 5.58 g/cm³", "Neighbours: Tl1 has 7 Se at 3.43 to 3.71 Å [1 more Se at 4.42 Å]. Tl2 has 7 Se at 3.46 to 3.81 Å [1 more Se at 4.34 Å]. Ga1 and Ga2 have 4 Se at 2.50 to 2.52 Å [GaSe₄ tetrahedron, angles 105 to 114°]. Se1, Se2 and Se5 have 2 Ga at 2.50 to 2.52 Å (103 to 106° apart) and 4 Tl at 3.45 to 3.71 Å. Se3 and Se4 have 2 Ga at 2.51 to 2.52 Å (104 to 107° apart) and 3 Tl at 3.43 to 3.81 Å. The shortest Ga–Ga distance is 3.94 Å.", "DFT ends in this structure both from the starting structure and from a learned potential's guess.", "Formation energy: −0.600 eV per atom, from hcp Tl (space group P6_3/mmc), α-Ga (space group Cmce) and trigonal Se (space group P3_121).", "Magnetism: no moments survive from a start with parallel spins.", "Band gap (vdW-DF2): 1.07 eV, direct, at Γ. Spin–orbit coupling, which is left out, may narrow this gap. In our tests on 202 insulators with thallium, pooled over methods from PBE and r²SCAN to hybrids and G₀W₀, it took 0.15 eV off the gap in the median, and up to 1.0."]}, "run_times": {"this_calculation": ["The learned potential PET-MAD, first guess at the structure, which DFT may not use (32 atoms): 17 s on 4 vCPUs (Intel Xeon).", "VASP, vdW-DF2 single point, 2 runs (32 atoms, 9 k-points, spin-polarised, light settings): 2.3 to 2.7 min each on 32 vCPUs.", "The learned potential PET-OMat, finite-difference Hessian to precondition DFT's relaxation, 3 runs (32 atoms): 10 to 13 s each on 4 vCPUs, summing to 33 s.", "VASP, vdW-DF2 relaxation, 3 runs (32 atoms): from 12 min (4 k-points, 9 steps) to 21 min (9 k-points, 7 steps) on 32 vCPUs (AMD EPYC), summing to 50 min.", "VASP, vdW-DF2 single point with band energies (32 atoms, 12 k-points, bands at 42 k-points): 13 min on 32 vCPUs (AMD EPYC).", "Together these used 36 vCPU-hours."]}}